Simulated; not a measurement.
{"formula": "Ba3Se2S", "space_group": "Immm", "property": "refractive index and optical absorption", "method": {"name": "r²SCAN+rVV10 by independent particles, moved to HSE06's gap, without excitons, local fields, phonons or spin–orbit coupling", "program": "dft", "known_error": "In our tests on 54 crystals with direct gaps over 1.2 eV, it missed the refractive index measured below the gap by 3% on average, while Abbe numbers were about a quarter too high, and absorption near the edge was often only half the measured."}, "notes": ["The onsets share the error of HSE06's gap. In our tests on 150 semiconductors to which it gave 1 to 4 eV, HSE06 missed the measured gap by 0.3 eV on average, and was up to about 1 eV too narrow in ionic ones.", "Coordinates of k are in the reciprocal axes of the conventional cell.", "The remaining notes are on the crystal's structure and ground state.", "The gap in r²SCAN+rVV10 is typically 20 to 30% too narrow, by our tests."], "caution": "Some of these results are doubtful; see the notes after them.", "structure": {"cell": {"a": 4.618, "b": 6.543, "c": 13.868}, "sites": [["Ba", "2a", 0, 0, 0], ["Ba", "4i", 0, 0, 0.3387], ["Se", "4j", 0.5, 0, 0.1677], ["S", "2d", 0.5, 0, 0.5]], "relaxed_in": "r²SCAN+rVV10", "starting_structure": "a calculated one from the Alexandria database"}, "values": {"refractive_index_at_long_wavelengths": 2.16, "electronic_permittivity": 4.66, "refractive_index_at_589_nm": 2.28, "birefringence_at_long_wavelengths": 0.001, "birefringence_at_589_nm": 0.002, "abbe_number": 12, "onset_of_direct_absorption_at_1_per_μm_eV": 3.07, "onset_above_band_gap_eV": 0.21, "onset_of_direct_absorption_at_10_per_μm_eV": 3.35, "direct_absorption_at_589_nm_per_μm": 0, "efficiency_of_an_ideal_solar_cell_0.5_μm_thick_by_direct_absorption_percent": 3.4}, "ground_state": {"method": "r²SCAN+rVV10", "program": "dft", "energy_above_hull_meV_per_atom": 6, "magnetic_order": "none"}, "notes_on_the_results": {"notes": ["Every transition is moved up by 0.56 eV, which makes the least direct gap 3.07 eV, as in HSE06. The band gap in HSE06 is 2.86 eV, and without phonons nothing is absorbed between the two.", "The transition across r²SCAN+rVV10's least direct gap, at the zone-boundary point k = (0.5, 0, 0.5), is allowed: its Kane energy 2|p|²/m is 2.40 eV, as a mean over polarisations (1.7 along a, 3.7 along b and 1.8 along c). That is summed over the 2 transitions within about 0.03 eV of the lowest.", "The polarisations' onsets lie close together: their spread, from where one reaches 1 per μm to where all do, is 0.02 eV.", "Up to 10 eV, the mean ε₂, smoothed by 0.1 eV, has peaks of 7.3 at 6.7 eV and 7.4 at 7.5 eV.", "Sunlight (AM1.5G) offers 2.6 mA/cm² above the band gap of 2.86 eV, of which a film 500 nm thick on a mirror, with no reflection at its front, absorbs 1.5 by direct transitions. With only the radiative loss of a perfect absorber with that gap, a film's efficiency would be 3.4%.", "Spin–orbit coupling, which is left out, narrows the least direct gap by 0.14 eV, and may move the onsets by as much."]}, "run_times": {"this_property": ["HSE06 single point with band energies (6 atoms, 48 k-points, bands at 3 k-points): 17 s on 16 vCPUs (AMD EPYC).", "r²SCAN+rVV10 single point with independent-particle optics, 2 runs (6 atoms, 72 k-points): 12 s (1 k-point for the optics, 30 empty bands) and 2.6 min (52 empty bands, k·p interpolation between the k-points) on 4 vCPUs (AMD EPYC).", "Together these used 16 vCPU-minutes."]}}